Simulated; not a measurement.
{"formula": "Ba(SCN)2", "space_group": "C2/c", "property": "surface energy and band edges", "of": {"face": "(1 0 0)", "termination": "S, with C at 0.84 Å beneath it as cut"}, "method": {"name": "r²SCAN on a slab, with HSE06 for the band edges that are marked so", "program": "dft", "known_error": "In our tests on ten faces, ionisation energies were on average 0.4 eV off in HSE06 and 0.8 in r²SCAN, and up to 1.1 and 1.7 too low (MgO), and seven faces' affinities 0.3 and 0.4 eV off on average, and up to 0.9 and 1.2; the surface energy is untested."}, "notes": ["The band edges are the crystal's own, and leave out the face's states in the gap.", "The cut breaks 6.8 Ba–S (3.33 Å) bonds per nm², for the two new faces together.", "The slab is bare and stoichiometric. A learned potential (PET-OMat) chose its cut and starting positions, from which r²SCAN relaxed it, with its middle held. A reconstruction may have been missed.", "The remaining notes are on the crystal's structure and ground state.", "The gap in r²SCAN is typically 20 to 30% too narrow, by our tests."], "structure": {"cell": {"a": 10.443, "b": 6.86, "c": 8.541, "beta": 89.56}, "sites": [["Ba", "4e", 0, 0.1036, 0.25], ["C", "8f", 0.1204, 0.356, 0.6073], ["N", "8f", 0.0626, 0.2223, 0.5578], ["S", "8f", 0.2011, 0.4617, 0.1777]], "relaxed_in": "r²SCAN", "starting_structure": "a calculated one from the Materials Project", "slab": {"atoms": 42, "thickness_A": 15.7, "surface_cell": {"a": 6.86, "b": 8.54, "gamma": 90.0}}}, "values": {"surface_energy_J_per_m2": 0.18, "ionisation_energy_eV": 6.85, "electron_affinity_eV": 2.48, "ionisation_energy_hse06_eV": 7.31, "electron_affinity_hse06_eV": 2.19, "gap_at_face_eV": 4.06, "filled_surface_states_above_valence_top_eV": 0.3, "tensile_surface_stress_averaged_over_directions_N_per_m": 0.3, "outer_atoms_move_out_from_slab_middle_A": {"S": -0.01}}, "ground_state": {"method": "r²SCAN", "program": "dft", "energy_above_hull_meV_per_atom": 135, "magnetic_order": "none"}, "run_times": {"this_property": ["The learned potential PET-OMat, first guess at the structure, which DFT may not use (14 atoms): 10 s on 4 vCPUs (Intel Xeon).", "The learned potential PET-OMat, screening and relaxations of candidate slabs, 3 runs (at most 128 atoms): from 72 s (1 face) to 7.7 min (15 faces) on 16 vCPUs, summing to 12 min.", "r²SCAN relaxation in a fixed cell, 2 runs (6 k-points, cell with vacuum): 35 s (28 atoms, 7 steps) and 49 s (42 atoms, 5 steps) on 4 vCPUs.", "r²SCAN single point, 5 runs: from 5 s (14 atoms, 48 k-points) to 45 s (42 atoms, 9 k-points, cell with vacuum) on 4 vCPUs, summing to 92 s.", "r²SCAN single point with band energies, 3 runs (cell with vacuum): from 31 s (42 atoms, 9 k-points, bands at 16 k-points) to 66 s (70 atoms, 8 k-points, bands at 17 k-points) on 16 vCPUs (AMD EPYC), summing to 2.3 min.", "r²SCAN single point with band energies (14 atoms, 18 k-points, bands at 1 k-point): 8 s on 4 vCPUs (AMD EPYC).", "HSE06 single point with band energies (14 atoms, 18 k-points, bands at 5 k-points): 16 s on 16 vCPUs (AMD EPYC).", "r²SCAN single point, 2 runs (28 atoms, 4 k-points, cell with vacuum): 17 to 24 s each on 4 vCPUs (AMD EPYC).", "r²SCAN single point, 5 runs (cell with vacuum): from 14 s (28 atoms, 16 k-points) to 43 s (42 atoms, 16 k-points) on 16 vCPUs, summing to 2.0 min.", "HSE06 single point, 3 runs (4 k-points, cell with vacuum): from 22 s (28 atoms) to 51 s (42 atoms) on 16 vCPUs (AMD EPYC), summing to 1.7 min.", "r²SCAN relaxation in a fixed cell, 4 runs (cell with vacuum): from 15 s (28 atoms, 9 k-points, 5 steps) to 51 s (70 atoms, 6 k-points, 5 steps) on 16 vCPUs (AMD EPYC), summing to 2.0 min.", "r²SCAN single point with band energies (14 atoms, 30 k-points, bands at 1 k-point): 6 s on 4 vCPUs (AMD EPYC 9R45).", "Together these used 5.5 vCPU-hours.", "These runs were for 3 cuts of its faces together."]}}